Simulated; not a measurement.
{"formula": "AgVTe4", "space_group": "C2/m", "property": "magnetic moments under pressure", "method": {"name": "r²SCAN+rVV10, from cells of slightly less and more volume with the shape and atoms relaxed, at 0 K", "program": "dft", "known_error": "In our tests of r²SCAN on three strongly magnetic metals, the net moment's fall with pressure was within 12% of the measured one in two of them, but three times too small in YFe₂, and in 29 crystals whose d ln m/d ln V was 1 or more, another meta-GGA found no magnetic order in half, and typically differed by a factor of two in the rest."}, "notes": ["The values leave out spin–orbit coupling.", "The remaining notes are on the crystal's structure and ground state.", "r²SCAN+rVV10 can give a metal moments that are too large, or that the real one lacks, and can choose the wrong order."], "structure": {"cell": {"a": 13.396, "b": 3.907, "c": 7.731, "beta": 125.1}, "sites": [["Ag", "2a", 0, 0, 0], ["V", "2d", 0, 0.5, 0.5], ["Te", "4i", 0.116, 0, 0.8068], ["Te", "4i", 0.3476, 0, 0.6291]], "relaxed_in": "r²SCAN+rVV10", "starting_structure": "a calculated one from the Alexandria database"}, "values": {"log_moment_slope_with_log_volume": 0.32, "hydrostatic_bulk_modulus_GPa": 34.7}, "ground_state": {"method": "r²SCAN+rVV10", "program": "dft", "energy_above_hull_meV_per_atom": 82, "magnetic_order": "antiferromagnetic"}, "notes_on_the_results": {"notes": ["With 2% less and more volume (steps of 0.02 in ln V), and the shape and atoms relaxed, in the same magnetic order, the pressure changes by +0.75 and −0.64 GPa, which is a bulk modulus of 34.7 GPa. Each 1% of volume changes a by 0.25%, b by 0.33% and c by 0.43%, and the angles too.", "The integral of the spin density's size, which is 0.46 μB per atom, changes by −0.62% when squeezed and by +0.67% when stretched, so d ln m/d ln V is 0.32."]}, "run_times": {"this_property": ["r²SCAN+rVV10 relaxation in a fixed cell, 7 runs (12 atoms, 320 k-points, spin-polarised): from 78 s to 2.8 min (both of those: 4 steps) on 16 vCPUs (Intel Xeon), summing to 14 min."]}}